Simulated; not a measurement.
{"formula": "Cr3B7O13Cl", "space_group": "F-43c", "property": "band gap and magnetic moments under pressure", "method": {"name": "r²SCAN+U (U = 1 eV on Cr), from cells of slightly less and more volume with the shape and atoms relaxed, at 0 K", "program": "dft", "known_error": "In our tests of r²SCAN on nine mostly stiff crystals without moments, the gap's dE/d ln V was on average 1.0 eV from the measured one and its dE/dP 7 meV per GPa, though a soft crystal's error per GPa can be many times that, and those tests say nothing of a magnet's slopes."}, "notes": ["The remaining notes are on the crystal's structure and ground state.", "In our tests on oxides, the gap in r²SCAN with a U missed measured ones by 0.5 eV on average, and was about as often too wide as too narrow.", "r²SCAN+U can choose the wrong magnetic order, or give one to a crystal that really has none."], "caution": "The crystal's structure or ground state is in some doubt; see the notes after the results.", "structure": {"cell": {"a": 12.114}, "sites": [["Cr", "24c", 0, 0.25, 0.25], ["B", "24d", 0.25, 0, 0], ["B", "32e", 0.08, 0.08, 0.08], ["O", "8a", 0, 0, 0], ["O", "96h", 0.0189, 0.0966, 0.1797], ["Cl", "8b", 0.25, 0.25, 0.25]], "relaxed_in": "r²SCAN+U (U = 1 eV on Cr)", "starting_structure": "a measured one from the Crystallography Open Database"}, "values": {"gap_slope_with_pressure_meV_per_GPa": 19.1, "gap_slope_with_log_volume_eV": -3.27, "least_direct_gap_slope_with_log_volume_eV": -3.36, "log_moment_slope_with_log_volume": 0.08, "hydrostatic_bulk_modulus_GPa": 171}, "ground_state": {"method": "r²SCAN+U", "program": "dft", "energy_above_hull_meV_per_atom": 0, "band_gap_eV": 2.73, "magnetic_order": "antiferromagnetic"}, "notes_on_the_results": {"notes": ["With 2% less and more volume (steps of 0.02 in ln V), and the shape and atoms relaxed, in the same magnetic order, the pressure changes by +3.57 and −3.29 GPa, which is a bulk modulus of 171 GPa.", "The r²SCAN+U gap changes by +66 meV when squeezed and by −65 meV when stretched, so dE/d ln V is −3.27 eV and dE/dP is 19.1 meV per GPa.", "The least direct gap changes by +68 meV when squeezed and by −67 meV when stretched, so its dE/d ln V is −3.36 eV and its dE/dP is 19.6 meV per GPa.", "The integral of the spin density's size, which is 0.51 μB per atom, changes by −0.16% when squeezed and by +0.16% when stretched, so d ln m/d ln V is 0.08.", "The remaining notes are on the crystal's structure and ground state.", "The lowest calculated mixture of competing phases rests on the fitted energy of Cr, with which that metal's compounds are usually off by 0.1 eV for each of its atoms, and seldom by over 0.3. Alloys and other metal-rich compounds of Cr are left out in r²SCAN+U, and one of them might lower the mixture."]}, "run_times": {"this_property": ["r²SCAN+U relaxation in a fixed cell, 5 runs (48 atoms, 108 k-points, spin-polarised): from 50 s (1 step) to 2.9 min (7 steps) on 16 vCPUs (AMD EPYC), summing to 9.2 min.", "r²SCAN+U single point with band energies, 3 runs (48 atoms, 108 k-points, bands at 32 k-points, spin-polarised): 63 to 97 s each on 16 vCPUs (AMD EPYC), summing to 3.9 min.", "Together these used 3.5 vCPU-hours."]}}